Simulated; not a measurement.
{"formula": "Zr2Ru5GaSi2", "space_group": "P4/mbm", "property": "Mössbauer parameters", "of": {"nucleus": "99Ru"}, "method": {"name": "r²SCAN", "program": "dft", "known_error": "In our tests its isomer shifts missed 11 measured ones by 0.06 mm/s on average, of a range of 1.9."}, "notes": ["The parameters are for atoms at rest. Velocities are for the γ ray of 89.4 keV. The coupling is eQVzz, for the excited level's tabulated quadrupole moment Q of +231 mb (Stone, IAEA, INDC(NDS)-0833, 2021). A site's number counts its element's sites in the structure's order.", "The isomer shift is against Ru metal, from the density at the nucleus by a straight line that is fitted to the measured shifts of 11 sites. Four of those are complex ions, which we calculated in salts of our own choice. We haven't compared this nucleus's calculated couplings with measured ones.", "Where the asymmetry is near 1, the signs and Vzz's axis say little."], "caution": "Some of these results are doubtful; see the notes after them.", "values": {"sites": {"Ru1": {"isomer_shift_mm_per_s": -0.22, "quadrupole_coupling_mm_per_s": 0.86, "Vzz_1e21_V_per_m2": 11.1, "asymmetry": 0.41, "Vzz_axis": "along c"}, "Ru2": {"isomer_shift_mm_per_s": -0.41, "quadrupole_coupling_mm_per_s": 0.44, "Vzz_1e21_V_per_m2": 5.74, "asymmetry": 0.98}}, "mean_isomer_shift_mm_per_s": -0.37}, "structure": {"cell": {"a": 9.694, "c": 3.19}, "sites": [["Zr", "4g", 0.1735, 0.6735, 0], ["Ru", "2c", 0, 0.5, 0.5], ["Ru", "8j", 0.0664, 0.2069, 0.5], ["Ga", "2a", 0, 0, 0], ["Si", "4g", 0.3721, 0.8721, 0]], "relaxed_in": "r²SCAN", "starting_structure": "a calculated one from the Alexandria database"}, "ground_state": {"method": "r²SCAN", "program": "dft", "energy_above_hull_meV_per_atom": 0, "magnetic_order": "none"}, "notes_on_the_results": {"notes": ["At Ru2 the asymmetry is so near 1 that the quadrupole coupling and Vzz have no sign.", "By Löwdin's projections, Ru1's d orbitals hold 7.52 electrons, and dxy + dx²−y² − (dxz + dyz)/2 − dz² is +0.11, with z along the axis of Vzz; Ru2's d orbitals hold 7.49 electrons, and dxy + dx²−y² − (dxz + dyz)/2 − dz² is −0.12, with z along the axis of Vzz. These counts move charge from anions to cations, so they compare only between sites with like neighbours, and to about 0.03 electron. A positive imbalance makes Vzz more positive, but uneven p orbitals, which aren't counted, often outweigh it."]}, "run_times": {"this_property": ["r²SCAN single point with electric field gradients, 2 runs (20 atoms): 19 s (288 k-points) and 25 s (640 k-points) on 16 vCPUs (Intel Xeon).", "r²SCAN single point (20 atoms, 288 k-points): 27 s on 16 vCPUs (Intel Xeon).", "Together these used 19 vCPU-minutes."]}}